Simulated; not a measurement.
{"step": "MoI4* + SiI3* → MoI3* + SiI4*", "face": "hexagonal MoSi₂(10-11)", "about": "Part of a network of reactions for the thermal atomic layer deposition of MoSi2 on itself. The slab was cut from the crystal at rev-vdW-DF2's lattice (a = 4.612, c = 6.600 Å), and is 6.8 Å thick, with its lowest 45% of atoms held and Si outermost. In rev-vdW-DF2 it had the lowest surface energy, by only 0.7%, of 24 endings of 6 low-index faces that aren't polar, each in its smallest cell, at chemical potentials midway between those of the film's equilibria with its two neighbouring solids. In rev-vdW-DF2's tests of this slab with Cl, CO and an adatom, a finer k-mesh than the energies' moved an energy of adsorption by up to 0.02 eV (1.5%), a wider cell (where the site was the same) by 0.02 eV (1.3%), and more held layers by 0.03 eV (2.0%), where the percentages are of those energies' mean size. The solid MoSi2 of a cycle's reactions is the usual form, against which this one's static energy is +0.028 eV an atom in rev-vdW-DF2. The film is taken to be this form of the crystal, though it may grow in another, or be amorphous.", "method": "Plane-wave PAW DFT in our DFT code. rev-vdW-DF2 made the structures and vibrations, from starts that learned potentials proposed, and r²SCAN+rVV10, optB88-vdW and RPBE are single points on those structures. optB88-vdW is close kin to rev-vdW-DF2, so their agreement shows little, and RPBE has no dispersion, so it binds large fragments too weakly. A star marks what is adsorbed. Each fragment is alone in its cell on a clean face, where a film that grows is crowded and rough. Energies are electronic, with no zero-point energy unless they say so. The slab is Mo30Si70, with its lowest 45 atoms held, in a cell of 1.78 nm² by 27.5 Å, with a dipole correction. Its k-mesh is 2×2 shifted for structures and 2×2 shifted for energies, which are extrapolated from a Gaussian smearing of 0.2 eV. Each energy had a search for lower electronic states. rev-vdW-DF2's also tested for a magnet, and the other methods have spin only where it found one. Wavenumbers are with the slab held still, so by the reduced mass the stretch of a bond to one of its atoms is too low, by up to about half where that atom is much the lighter. Reactants and products are each at their lowest found, and apart, from runs that aren't among those timed here. For a metal complex that any cycle doses, a whole silane, H2, O2, O3 and N2O, that is only among the forms in which it lands from the gas. Atoms count as bonded within 1.22 times the sum of their covalent radii plus 0.1 Å, and hollows of different stacking aren't told apart.", "search": "The learned potential PET-MAD began 36 scans and 80 guesses with the bonds half made, and refined the lowest, which it also tried at 24 other places. Another learned potential climbed from 32 copies of the lowest tops. DFT tried 4 of the lowest paths, and a lower one may exist. Moves between sites and conformers are taken to be faster than the step. One calculator jumped between all these structures, which is the likely cause of any warning on its trajectory's energy.", "known_errors": ["Against 15 barriers of small molecules on Ru, Rh, Ir and NiAl, derived from measurements (three are those of functionals that match molecular beams, one of them RPBE), the mean absolute error was 0.41 eV (46% of the mean size) in rev-vdW-DF2, 0.50 (55%) in r²SCAN+rVV10, 0.35 (39%) in optB88-vdW and 0.16 (18%) in RPBE. On average rev-vdW-DF2 put the 7 from the gas 0.56 eV (77%) too low, the 5 splittings on the surface 0.29 eV (31%) too low and the 3 recombinations 0.28 eV (22%) too high. In rev-vdW-DF2, 29 differences between them of over 0.2 eV (0.87 on average) were 58% off, and 86% had the right sign. So rev-vdW-DF2 missed our pass mark (0.2 eV and 25%, with differences under 50% off and 85% right in sign). RPBE met it. Trends between faces are barely tested. No measured case had a halogen, a precursor or a large ligand, or was on Mo or a silicide.", "In all 26 whole reactions that were checked against tabulated enthalpies (of metal halides, carbonyls and RuO₄), all four methods put the way from the gaseous precursor to the film too far uphill, by a mean 1.6 to 1.9 eV a molecule (47% to 57% of the mean size). Their spread doesn't show this error, and how it's shared among the steps is unknown.", "A random 162 steps were searched again on PET-MAD alone, about three times as hard and from another seed. In rev-vdW-DF2 its top was over 0.1 eV lower (about 14% of a typical barrier) in 24, and that much higher in 11. Only 10 of the lower ones were converged saddles that lead to the products, and those were at most 0.5 eV lower.", "As a test of the program alone, VASP made r²SCAN+rVV10 single points on the same structures for 1099 steps of smaller fragments without spin. Its barriers differed from our DFT code's by a mean 0.004 eV (0.6% of their mean size), and by at most 0.03."], "outcome": "The top is a saddle that was converged on DFT's forces, with a negative curvature along its mode. DFT relaxations from its two sides gave the structures before and after it. Those could stop at 0.05 eV/Å, so either may be a shelf and no true minimum.", "top_above_the_reactants_eV": {"rev-vdW-DF2": 1.8, "r²SCAN+rVV10": 2.09, "optB88-vdW": 1.58, "RPBE": 1.27, "range": "0.82 eV, 49% of their mean size (0.51 eV without RPBE)"}, "rates": {"about": "By transition-state theory, at kT/h over the highest in free energy of the top and the two sides, with no tunnelling, diffusion or count of equivalent paths. Where two fragments meet, a constant is per site, and is to be multiplied by both coverages. The adsorbate's atoms vibrate harmonically on a rigid slab, with imaginary modes and those under 50 cm⁻¹ raised to that, which understates the entropy of what is loosely bound.", "°C": [200, 300, 400], "forward": {"rev-vdW-DF2_zero_point_change_to_the_top_eV": -0.01, "rev-vdW-DF2_prefactor_over_the_top_at_300_°C_per_s": "8.5e+12", "log10_rate_constant_per_s": {"rev-vdW-DF2": [-6.2, -2.9, -0.5], "r²SCAN+rVV10": [-9.3, -5.4, -2.7], "optB88-vdW": [-3.9, -1.0, 1.1], "RPBE": [-0.5, 1.8, 3.5], "range": [8.8, 7.2, 6.2], "range_without_RPBE": [5.4, 4.4, 3.8]}}, "backward": {"rev-vdW-DF2_zero_point_change_to_the_top_eV": -0.02, "rev-vdW-DF2_prefactor_over_the_top_at_300_°C_per_s": "2.4e+12", "log10_rate_constant_per_s": {"rev-vdW-DF2": [6.4, 7.5, 8.2], "r²SCAN+rVV10": [3.4, 5.0, 6.1], "optB88-vdW": [5.3, 6.5, 7.4], "RPBE": [2.1, 3.9, 5.2], "range": [4.3, 3.6, 3.0], "range_without_RPBE": [3.0, 2.5, 2.1]}}}, "in_rev-vdW-DF2": {"apart": {"MoI4*": "Mo to 1 Mo and 3 Si; I to 2 Si (×2); I to 1 Mo and 1 Si", "SiI3*": "Si to 1 Mo and 2 Si; I to 1 Si; I to 1 Mo and 1 Si", "MoI3*": "Mo to 2 Mo and 4 Si; I to 1 Si (×2); I to 1 Mo and 2 Si", "SiI4*": "no bond to the slab"}, "along_the_path": {"before": {"eV_against_the_top_on_the_structures_mesh": -1.23, "parting_Mo1–I4_Å": 2.94, "forming_I4–Si7_Å": 5.96, "bonded": "Mo to 1 Mo and 3 Si; I to 1 Mo and 1 Si; I to 2 Si (×2); Si to 1 Si"}, "top": {"eV_against_the_top_on_the_structures_mesh": 0.0, "parting_Mo1–I4_Å": 3.42, "forming_I4–Si7_Å": 2.81, "bonded": "Mo to 1 Mo and 3 Si; I to 1 Mo; I to 1 Si (×2); I to 2 Si"}, "after": {"eV_against_the_top_on_the_structures_mesh": -0.56, "parting_Mo1–I4_Å": 4.88, "forming_I4–Si7_Å": 2.46, "bonded": "Mo to 2 Mo and 3 Si; I to 1 Mo; I to 2 Si"}}, "at_the_top": {"bonds_to_the_slab_Å": {"Mo1–Si(s)": [2.36, 2.36, 2.49], "Mo1–Mo(s)": [3.15], "I2–Mo(s)": [2.84], "I4–Si(s)": [2.8], "I5–Si(s)": [2.73, 2.85], "I8–Si(s)": [3.08]}, "own_bonds_Å": {"Mo1–I2": 2.78, "Mo1–I3": 2.78, "Mo1–I5": 3.0, "I4–Si7": 2.81, "I6–Si7": 2.49, "Si7–I8": 2.61, "Si7–I9": 2.5}, "bader_charge_e": -0.79, "bader_charges_e": {"Mo1": 0.42, "I2": -0.28, "I3": -0.42, "I4": -0.18, "I5": -0.27, "I6": -0.39, "Si7": 1.02, "I8": -0.33, "I9": -0.37}, "work_function_eV": {"clean": 5.08, "with_it": 5.18}, "d_band_centre_of_the_bonded_atoms_when_clean_eV": -0.1, "largest_move_of_a_slab_atom_Å": 0.95, "wavenumbers_cm-1": "51i 12 14 24 29 33 34 42 45 55 60 64 69 71 80 85 88 98 104 106 112 186 210 237 252 312 346", "structure_Å": "Mo1 0.00 0.00 1.04; I2 1.36 2.40 1.39; I3 0.56 -0.49 3.72; I4 -2.32 -2.29 2.04; I5 -2.43 1.42 2.10; I6 -4.13 -1.77 5.65; Si7 -4.80 -2.49 3.36; I8 -6.17 -0.43 2.53; I9 -6.44 -4.37 3.54; Mo(s) 0.07 2.27 -1.14; Si(s) -1.35 0.04 -1.05; Si(s) 0.21 -2.15 0.10; Si(s) 2.20 -0.42 0.28; Si(s) -2.12 -3.19 -0.60; Si(s) -3.79 0.80 -0.18; Si(s) -2.10 3.18 -0.12; Si(s) -5.89 -0.57 -0.54"}}, "notes": ["SiI4* is taken as it lands from the gas, with no full bond from its Si to the slab. A form with one may be much lower, and may be the one in which it lands on another face.", "Whatever has over nine atoms other than H, or touched its own image, is in a wider cell than the rest. Each energy is taken against its own cell's clean slab."], "doubts": ["Some of these results are doubtful; see the notes after them."], "notes_on_the_results": {"doubts": ["MoI4* moves an atom of the slab by 1.04 Å, so it doesn't simply lie on the face as that was cut.", "SiI3* moves an atom of the slab by 0.9 Å, so it doesn't simply lie on the face as that was cut.", "MoI3* moves an atom of the slab by 1.04 Å, so it doesn't simply lie on the face as that was cut.", "The top moves an atom of the slab by 0.95 Å, so it doesn't simply lie on the face as that was cut."]}, "run_times": ["a search for a fragment's poses with the learned potential PET-MAD (105 atoms): 1,220 s on 16 vCPUs (Intel Xeon).", "a search for a step's saddles with the learned potential PET-MAD (109 atoms): 4,183 s on 16 vCPUs (Intel Xeon).", "rev-vdW-DF2 search for a saddle and its ends in our DFT code, with the learned potential PET-MAD choosing the steps, 3 runs (109 atoms): 892 to 6,453 s each on 16 vCPUs (AMD EPYC, Intel Xeon).", "rev-vdW-DF2 relaxation of a slab in our DFT code (100 atoms): 159 s on 16 vCPUs (Intel Xeon).", "rev-vdW-DF2 single point on a slab in our DFT code, with a search for lower electronic states, 3 runs (100 to 109 atoms): 29 to 497 s each on 16 vCPUs (AMD EPYC, Intel Xeon).", "r²SCAN+rVV10 single point on a slab in our DFT code, with a search for lower electronic states, 2 runs (100 to 109 atoms): 125 s each on 16 vCPUs (AMD EPYC, Intel Xeon).", "optB88-vdW single point on a slab in our DFT code, with a search for lower electronic states, 2 runs (100 to 109 atoms): 38 to 51 s each on 16 vCPUs (AMD EPYC).", "RPBE single point on a slab in our DFT code, with a search for lower electronic states, 2 runs (100 to 109 atoms): 56 to 64 s each on 16 vCPUs (Intel Xeon).", "searches for saddles and their ends with a learned potential, and not DFT (109 atoms): 28 s on one shared H100.", "rev-vdW-DF2 relaxation of a held top in our DFT code, with the learned potential PET-MAD choosing the steps (109 atoms): 124 s on 16 vCPUs (AMD EPYC).", "rev-vdW-DF2 force constants of an adsorbate by finite differences in our DFT code, 2 runs (109 atoms): 807 to 1,246 s each on 16 vCPUs (AMD EPYC, Intel Xeon)."]}